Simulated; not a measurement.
{"film": "amorphous In–Zn oxide (In:Zn = 1:2)", "defect": "one added H", "series": "Added H atoms in amorphous In–Zn oxide (In:Zn = 1:2), from site to site", "method": "Plane-wave PAW DFT in our DFT code, at the one k-point (¼, ¼, ¼) and at the film's own fixed lattice. r²SCAN found the structures, with the middle of a smooth cutoff at 330 eV in the searches and then at 540 eV. HSE06, DD-PBE0 and HISS are single points at those structures, at 510 eV. DD-PBE0 has 1/ε∞ = 0.249 of exact exchange, by the film's calculated ε∞, and HISS is a double range-separated hybrid. An even number of electrons was relaxed without spin, and then tested for a lower magnetic state in r²SCAN, but in the hybrids only at saddles with a narrow gap. \"HSE06, relaxed\" is no single point, but has each structure converged again in HSE06. At each charge DFT relaxed starting structures about the site, and for a full shell that stayed there a learned potential proposed more. The lowest form at the site was taken, which needn't be the lowest in the cell. Where hops were searched, it then settled, step by step, into any lower minimum that it reaches with its electrons kept, either over less than 0.2 eV or, if that minimum is no hop away, by a way no higher than its lowest hop. Values are for the settled form unless they say otherwise. H was searched throughout one sphere, of radius 3.5 Å about an O, so its forms lie at different places. At +1 it's a hydroxyl. At −1 it was searched as H⁻ on metal, and separately as a hydroxyl beside two electrons that metals trap within 4.2 Å of the H, and a level takes the lower of those in each method unless it says otherwise. That second search mostly began by drawing two metals together as the O between them made way. It had no learned potential, hops or settling, so how fast its form arises is unknown, and charge 0 wasn't started from it. A formation energy has the Fermi level at the conduction edge, counts O from ½O₂ and H from ½H₂ at rest, and has Kumagai and Oba's correction for a charge's images. A level (q/q′) is the Fermi level at which those charges tie. Levels are counted from the same method's conduction edge in the perfect cell, with its atoms at rest, so a negative one is in the gap and a positive one in the band. That edge is at Γ, from a 2×2×2 mesh. Electrons that spread over more than a quarter of the atoms are the band's, and give no value. Atoms' shares and charges, lengths and harmonic wavenumbers are r²SCAN's. A free energy adds the ideal gas and three modes for each atom that comes or goes, and no other change in the film's vibrations or edges. To see whether the glass itself had relaxed, each full shell's form was undone, with any missing O put back in the best of up to 25 holes. A form one hop away wasn't, and may include such a gain. It's the end of one of the lowest few hops, and others may end lower. In, Ga and Zn count as bonded to O within 2.65, 2.35 and 2.5 Å, and to H within 2.45, 2.2 and 2.25. A bond to O is broken or made if it passes that by 0.15 Å on both sides. Coordinates are in Å from the O, the vacant site, the H or the middle of two H.", "film's_making": "The film is modelled by 7 cubic, periodic and stoichiometric cells of 156 atoms, with no surface and no hydrogen of their own. A learned potential cooled each from a melt, at 10 K/ps from 1,900 to 700 K, at no pressure. 1 more of this film's cells was dropped for beginning to crystallise. r²SCAN relaxed the cells to zero pressure, though a cube keeps a shear stress of about 1 GPa, and aged them: it put a vacancy (neutral, and +2) or a proton at each O, or a hydride beside each metal atom, relaxed, undid that and relaxed again, and kept any form that was over 0.04 eV lower with no O–O or metal–metal bond. A wider search can still find lower ones. A sputtered or ALD film isn't made so, and its structure may differ.", "known_errors": "At 34 sites r²SCAN's search was repeated with twice the effort and another seed. Of their 60 forms, 49 kept their energy within 0.05 eV. Seven came out lower, by up to 0.4 eV (about 30% of r²SCAN's gap), and four higher, by up to 0.75. Forms in five compositions were relaxed again in cells eight times as large, in r²SCAN at the lower cutoff and with no new search. Some bare vacancies then gave their electrons to the band, and fell by 0.4 to 1.5 eV (30% of r²SCAN's gap or more), so the small cell can hold forms that a film wouldn't. They were all three neutral ones whose filled level lay within 0.3 eV of the conduction edge, three of 13 from there to 0.7, and seven of nine at +1 within 0.6, but none of 13 deeper forms. With electrons kept at the defect, 39 levels moved by 0.05 eV (root mean square; 4% of that gap), and 81 formation energies by 0.06, but 20 others, in which more than five atoms move over 0.5 Å, by 0.18 (15%). At the same structures, 16 r²SCAN levels differed in VASP by 0.04 eV, and 40 formation energies by 0.07 (root mean squares; 3 and 5% of the gap). From each method's conduction edge, 29 levels lay on average 0.57 eV higher in r²SCAN than in the RPA with G₀W₀'s edge, and 0.40 higher in HSE06 (19 and 14% of G₀W₀'s gap). DD-PBE0's and HISS's differed from the RPA's by 2 and 5% of it (root mean squares), though their gaps are 17% wider. Those tests were made before the hydroxyl was searched at −1. With about twice the starts its energy stayed within 0.05 eV at 17 of 24 sites, fell at six, by up to 0.3 eV (about 25% of r²SCAN's gap), and rose at one, by 0.4. A site then also starts from the whole cell's other minima, which lowered about one in eight, by a median of 0.3 eV and up to 1.2. Others may be missed by as much. In cells eight times as large, 20 forms with two electrons trapped beside one H were relaxed again too. Five of the nine whose filled level lay over r²SCAN's conduction edge or within 0.3 eV of it gave them to the band, but none of 11 deeper ones. With their electrons kept, their levels moved by 0.05 eV (root mean square; 3% of r²SCAN's gap). With the hydroxyl, 13 r²SCAN levels differed in VASP by 0.02 eV (2% of the gap), and 11 lay on average 0.57 eV over the RPA's, HSE06's 0.36 over, DD-PBE0's 0.04 under and HISS's 0.06 over (19, 12, 1 and 2% of G₀W₀'s gap). The correction for images puts its whole charge at the H, which by a model of two point charges lowers its level by about 0.02 eV.", "lab_check": "We found no measured thermodynamic level or formation energy of this defect in an amorphous film, so those and their trends with composition are unchecked. r²SCAN and HSE06 make H a shallow donor in crystalline ZnO, In₂O₃ and β-Ga₂O₃, as H or muonium is observed to be, while DD-PBE0 and HISS put its (+1/−1) level 0.3 eV under β-Ga₂O₃'s conduction edge. In dense amorphous InGaZnO₄ each method makes the lowest H⁺ stabler than the lowest H⁻ up to the conduction edge, in all eight cells, and in HSE06 no neutral atom was stable at any of 58 sites, as measured carriers and muons imply. A hydroxyl beside two trapped electrons, which was searched after that check, is stabler than the cell's lowest H⁺ at the edge in one of them in DD-PBE0 and HISS, and in none in r²SCAN or HSE06. With no bar set, H⁻'s filled level there (at the 50 or so sites where it stood out from the valence band) was on average 27% shallower in HSE06 than a measured state that grows with H but may be OH's, and 3 to 6% deeper in HISS and DD-PBE0. Five of hydrogen's harmonic wavenumbers in crystalline ZnO and In₂O₃ were 5.3% from measured ones in r²SCAN (root mean square, with the stretches' anharmonicity taken out), which just misses our bar of 5%. HSE06's gap of amorphous InGaZnO₄ is 21% under measured ones, and DD-PBE0's and HISS's are 8 to 9% over.", "cell": {"atoms": "In24 Zn48 O84", "side_Å": 12.44, "film's_density_g/cm³": 6.17}, "site": "cell 3, site 136, an O that was chosen at random, apart from its cell's others", "cell's_gap_eV": {"r²SCAN": 0.9, "HSE06": 1.99, "DD-PBE0": 2.67, "HISS": 2.89, "HSE06, relaxed": 2.07}, "calculated_static_permittivity_in_the_correction": 14.1, "charges": [{"charge": "+1", "starting_structures": "56, of which 11 went to another place or bonding", "hydrogen_is": "a hydroxyl", "hydrogen": [{"nearest_O_Å": 0.974, "next_O_Å": 1.98, "between_those_O_Å": 2.72, "nearest_O's_metals": "Zn at 2.04 Å (4 O), In at 2.16 Å (6 O), Zn at 2.20 Å (5 O)", "Bader_charge_e": 0.57}], "from_the_chosen_site_Å": 3.0, "film's_change": {"furthest_move": "In by 0.27 Å", "bonds_broken": "1 In–O"}, "atoms_within_3.5_Å_xyz": "H 0.00 0.00 0.00; O 0.90 -0.31 0.20; O -0.66 1.33 -1.31; Zn 1.57 1.01 -1.43; Zn -0.98 -0.86 -2.09; Zn 0.91 -2.33 -0.03; In 1.37 0.48 2.15; Zn -0.03 2.64 0.11; O -1.58 -2.27 -0.23; O -0.70 -0.23 2.78; In -2.16 -1.26 1.52; O 0.52 -2.09 -2.00; O -2.59 0.81 1.20; Zn -2.61 1.26 -0.72; O 0.28 2.36 2.02; O 1.71 2.85 -0.67; O -2.91 -0.35 -1.84", "H's_wavenumbers_cm⁻¹": [3564, 946, 723], "formation_energy_eV": {"r²SCAN": -0.8, "HSE06": -0.68, "DD-PBE0": -0.39, "HISS": -0.45, "HSE06, relaxed": -0.64}, "of_which_the_images'_correction_in_r²SCAN_eV": 0.1, "a_lower_form_one_hop_away": {"hop": "the proton moves to another O", "barrier_in_r²SCAN_eV": 0.36, "formation_energy_eV": {"r²SCAN": -0.98, "HSE06": -0.86, "DD-PBE0": -0.57, "HISS": -0.63, "HSE06, relaxed": -0.82}}, "to_add_for_a_free_energy_eV": {"for its H, against 0.05 bar of H₂": {"100 °C": 0.44, "250 °C": 0.56}}}, {"charge": "0", "searched_without": "any start from the hydroxyl beside trapped electrons, which with one electron may be a form too, and the lowest", "starting_structures": "2, of which 1 gave electrons to the conduction band", "hydrogen_is": "H on metal", "hydrogen": [{"nearest_O_Å": 2.442, "its_metals": "Zn at 1.68 Å (4 O), In at 2.39 Å (5 O)", "Bader_charge_e": -0.22}], "from_the_chosen_site_Å": 2.78, "film's_change": {"furthest_move": "Zn by 0.22 Å"}, "formation_energy_eV": {"r²SCAN": 1.8, "HSE06": 2.2, "DD-PBE0": 2.2, "HISS": 2.38}}, {"charge": "−1", "searched_as": "H⁻ on metal", "starting_structures": "45, of which 8 went to another place or bonding and 9 gave electrons to the conduction band", "hydrogen_is": "H on metal", "hydrogen": [{"nearest_O_Å": 2.607, "its_metals": "Zn at 1.82 Å (4 O), In at 1.96 Å (5 O)", "Bader_charge_e": -0.47}], "from_the_chosen_site_Å": 2.67, "film's_change": {"furthest_move": "In by 0.36 Å", "bonds_broken": "1 In–O"}, "atoms_within_3.5_Å_xyz": "H 0.00 0.00 0.00; Zn 0.23 0.35 1.77; In 0.96 -0.50 -1.63; O 1.19 -1.40 1.85; O 2.61 0.49 -0.51; O 0.69 1.59 -2.17; Zn -2.72 0.31 0.50; O -1.71 0.99 2.01; O -2.29 -1.56 0.56; O -1.02 -1.00 -2.50; O 1.43 2.00 1.65; Zn 0.47 -2.84 0.74; In 1.57 2.50 -0.43; O 1.84 -2.29 -0.61; O -2.58 1.28 -1.18; Zn -1.86 -2.27 -1.26; O -0.55 3.18 -0.20; Zn -1.17 2.41 -1.86; In 3.06 -1.16 0.78", "H's_wavenumbers_cm⁻¹": [1248, 865, 647], "highest_filled_Kohn–Sham_level_with_over_8%_on_H,_where_near_or_over_the_valence_edge_eV": {"r²SCAN": -0.57, "HSE06": -1.46, "DD-PBE0": -2.13, "HISS": -2.22, "HSE06, relaxed": -1.57}, "formation_energy_eV": {"r²SCAN": 1.26, "HSE06": 1.14, "DD-PBE0": 0.84, "HISS": 0.79, "HSE06, relaxed": 1.1}, "of_which_the_images'_correction_in_r²SCAN_eV": 0.11, "to_add_for_a_free_energy_eV": {"for its H, against 0.05 bar of H₂": {"100 °C": 0.29, "250 °C": 0.41}}}, {"charge": "−1", "searched_as": "a hydroxyl beside two trapped electrons", "starting_structures": "98, of which 65 gave electrons to the conduction band, 3 trapped their charge elsewhere in the film and 3 went to another place or bonding", "hydrogen_is": "a hydroxyl", "hydrogen": [{"nearest_O_Å": 0.971, "next_O_Å": 2.0, "between_those_O_Å": 2.96, "nearest_O's_metals": "Zn at 2.01 Å (5 O), In at 2.16 Å (6 O)", "Bader_charge_e": 0.57}], "trapped_electrons": {"of_the_highest_filled_level": "Zn with 3 O has 17% (and gains 0.53 e), Zn with 3 O has 15% (and gains 0.40 e), Zn with 3 O has 10% (and gains 0.22 e)", "closest_of_those_metals": "Zn–Zn at 2.35 Å, against 2.81 in the perfect film"}, "from_the_chosen_site_Å": 2.6, "film's_change": {"furthest_move": "O by 2.50 Å", "move_over_0.5_Å": "1 O and 1 Zn", "bonds_broken": "4 Zn–O", "bonds_made": "1 In–O and 1 Zn–O"}, "atoms_within_3.5_Å_xyz": "H 0.00 0.00 0.00; O 0.71 -0.53 0.40; O -1.60 0.97 -0.70; Zn -2.03 -0.20 0.91; O -0.12 -1.26 -2.13; In 1.97 -0.81 -1.33; Zn 1.14 0.06 2.27; O -0.95 0.60 2.37; Zn -0.28 2.17 -1.46; O 1.58 1.29 -1.76; Zn -1.14 -2.36 -0.81; Zn -1.61 -0.03 -2.41; O 0.35 2.89 0.21; Zn -0.81 2.42 1.70; In 2.47 2.20 -0.03; Zn 1.31 -2.93 1.13", "H's_wavenumbers_cm⁻¹": [3584, 1001, 741], "trapped_electrons'_Kohn–Sham_level_eV": {"r²SCAN": -0.27, "HSE06": -0.89, "DD-PBE0": -1.55, "HISS": -1.45, "HSE06, relaxed": -0.91}, "formation_energy_eV": {"r²SCAN": 0.91, "HSE06": 0.8, "DD-PBE0": 0.5, "HISS": 0.57, "HSE06, relaxed": 0.75}, "of_which_the_images'_correction_in_r²SCAN_eV": 0.1, "to_add_for_a_free_energy_eV": {"for its H, against 0.05 bar of H₂": {"100 °C": 0.45}}, "relaxed_at_+1,_in_r²SCAN_at_the_lower_cutoff": {"over_the_form_given_at_+1_eV": 1.77, "film's_furthest_atom_from_its_first_place_Å": 2.21}}], "level_(+1/−1)_from_the_conduction_edge_eV": {"r²SCAN": 0.86, "HSE06": 0.74, "DD-PBE0": 0.44, "HISS": 0.51, "HSE06, relaxed": 0.7}, "that_level_with_each_form_at_−1_eV": {"searched as H⁻ on metal": {"r²SCAN": 1.03, "HSE06": 0.91, "DD-PBE0": 0.61, "HISS": 0.62, "HSE06, relaxed": 0.87}, "searched as a hydroxyl beside two trapped electrons": {"r²SCAN": 0.86, "HSE06": 0.74, "DD-PBE0": 0.44, "HISS": 0.51, "HSE06, relaxed": 0.7}}, "that_level_with_the_lower_forms_one_hop_away_eV": {"r²SCAN": 0.95, "HSE06": 0.83, "DD-PBE0": 0.53, "HISS": 0.6, "HSE06, relaxed": 0.78}, "stable_charge_at_the_conduction_edge,_before_any_hop": {"r²SCAN": "+1", "HSE06": "+1", "DD-PBE0": "+1", "HISS": "+1", "HSE06, relaxed": "+1"}, "those_methods_agree_on_it": true, "notes": ["At charge 0, in relaxed HSE06, the electrons lie in the conduction band, so there is no value.", "At charge 0, the program warns of gap_may_close in relaxed HSE06.", "At charge 0, relaxing in HSE06 led to another structure, with a move of 1.8 Å, so that has no value.", "In the second form at −1, in r²SCAN, the highest filled level lies over the conduction edge or within 0.3 eV of it, so in a larger cell the band may take its electrons.", "In the second form at −1, the film doesn't go back once the defect is undone, but in r²SCAN stays 0.99 eV over where it began."], "note_on_the_runs": "A run of rough relaxations has up to four, with the time of all and the steps of the longest.", "run_times": ["rough r²SCAN relaxations of a search, in our DFT code, 32 runs (156 to 157 atoms): 36 to 381 s each on 8 vCPUs (AMD EPYC).", "relaxations with a learned potential, and not DFT, 2 runs (157 atoms): 6 to 7 s each on one shared H100.", "r²SCAN relaxation and single point, in our DFT code, 6 runs (156 to 157 atoms): 125 to 240 s each on 8 vCPUs (AMD EPYC, Intel Xeon).", "single points in HSE06, DD-PBE0, HISS, with the search for lower states, in our DFT code, 4 runs (156 to 157 atoms): 34 to 175 s each on one H200.", "HSE06 relaxation and single point, in our DFT code, 4 runs (156 to 157 atoms): 18 to 60 s each on one H200.", "r²SCAN force constants by finite differences, in our DFT code, 3 runs (157 atoms): 126 to 503 s each on 8 vCPUs (AMD EPYC, Intel Xeon).", "the molecule H₂ in each method, in our DFT code (2 atoms): 80 s on one H200.", "rough r²SCAN relaxations of a search, in our DFT code, 27 runs (156 to 157 atoms): 154 to 1,203 s each on 4 vCPUs (AMD EPYC, Intel Xeon).", "single points in HSE06, DD-PBE0, HISS, with the search for lower states, in our DFT code (157 atoms): 44 s on one H100.", "HSE06 relaxation and single point, in our DFT code (157 atoms): 33 s on one H100.", "single points in r²SCAN, HSE06, DD-PBE0, HISS, with the search for lower states, in our DFT code (156 atoms): 93 s on one H200.", "single points in HSE06, with the search for lower states, in our DFT code (156 atoms): 37 s on one H200."]}